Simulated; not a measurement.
{"formula": "Y6In2N", "space_group": "Fm-3m", "property": "shifts of the vibrations at Γ with pressure", "method": {"name": "harmonic modes at Γ, from force constants by displacements in r²SCAN, in cells with 2% less and more volume, with the shape and atoms relaxed, in the same magnetic order", "program": "The DFT code, with our own scripts for the modes and their slopes", "known_error": "In our only test on a metal, Sb, the slope was nearly twice the measured one, while in 14 insulators without moments, half of 62 measured slopes, all under 10 cm⁻¹ per GPa, were met within 0.4."}, "notes": ["A Grüneisen parameter is −d ln ν/d ln V, and a slope is that times the frequency over the bulk modulus, both at zero pressure and 0 K.", "In our tests, two codes' Grüneisen parameters differed by up to 0.15 for lines above 170 cm⁻¹, and mostly by up to 0.4 for those from 90 to 150, and none under 90 was compared. For a line near 90 cm⁻¹ that pressure softens fast, they were −5.9 and −4.4.", "In our tests on 20 non-magnetic metals in r²SCAN, 1.5 times the k-points along each axis changed the highest line's Grüneisen parameter by 3% or less in 18, and by 10 and 14% in the other two.", "The k-points can move a metal's low modes far: in our tests a denser mesh raised one by half in one metal, and made a large imaginary one real in another."], "caution": "Some of these results are doubtful; see the notes after them.", "structure": {"cell": {"a": 9.72}, "sites": [["Y", "24e", 0.244, 0, 0], ["In", "8c", 0.25, 0.25, 0.25], ["N", "4a", 0, 0, 0]], "relaxed_in": "r²SCAN", "starting_structure": "a calculated one from the Alexandria database"}, "values": {"highest_mode_slope_cm-1_per_GPa": 10.2, "highest_mode_gruneisen_parameter": 1.67, "least_gruneisen_parameter_of_modes_from_50_cm-1": 0.7, "modes": [{"frequency_cm-1": 57, "symmetry": "T1g", "allowed_in": "neither Raman nor infrared", "gruneisen_parameter": 2.2, "slope_cm-1_per_GPa": 2.0, "kinetic_energy_and_motion": "Y 100%; turns Y₆N groups"}, {"frequency_cm-1": 94, "symmetry": "T2g", "allowed_in": "Raman", "gruneisen_parameter": 0.8, "slope_cm-1_per_GPa": 1.2, "kinetic_energy_and_motion": "In 96%"}, {"frequency_cm-1": 103, "symmetry": "T1u", "allowed_in": "infrared", "gruneisen_parameter": 2.1, "slope_cm-1_per_GPa": 3.5, "kinetic_energy_and_motion": "In 70%, Y 29%"}, {"frequency_cm-1": 125, "symmetry": "T2u", "allowed_in": "neither Raman nor infrared", "gruneisen_parameter": 0.7, "slope_cm-1_per_GPa": 1.3, "kinetic_energy_and_motion": "Y 100%; bends Y₆N groups"}, {"frequency_cm-1": 143, "symmetry": "Eg", "allowed_in": "Raman", "gruneisen_parameter": 2.2, "slope_cm-1_per_GPa": 5.1, "kinetic_energy_and_motion": "Y 100%; stretches Y–N antisymmetrically"}, {"frequency_cm-1": 153, "symmetry": "T2g", "allowed_in": "Raman", "gruneisen_parameter": 1.4, "slope_cm-1_per_GPa": 3.4, "kinetic_energy_and_motion": "Y 96%; bends Y₆N groups"}, {"frequency_cm-1": 183, "symmetry": "T1u", "allowed_in": "infrared", "gruneisen_parameter": 0.98, "slope_cm-1_per_GPa": 2.9, "kinetic_energy_and_motion": "Y 98%; bends Y₆N groups"}, {"frequency_cm-1": 222, "symmetry": "A1g", "allowed_in": "Raman", "gruneisen_parameter": 1.79, "slope_cm-1_per_GPa": 6.5, "kinetic_energy_and_motion": "Y 100%; stretches Y–N symmetrically"}, {"frequency_cm-1": 378, "symmetry": "T1u", "allowed_in": "infrared", "gruneisen_parameter": 1.67, "slope_cm-1_per_GPa": 10.2, "kinetic_energy_and_motion": "N 95%; stretches Y–N antisymmetrically"}], "bulk_modulus_GPa": 62}, "ground_state": {"method": "r²SCAN", "program": "dft", "energy_above_hull_meV_per_atom": 61, "magnetic_order": "ferromagnetic", "kind_of_order_is_decided_in_this_method": false}, "notes_on_the_results": {"notes": ["If it's really a metal, free electrons largely hide the infrared lines.", "Its stability away from Γ isn't settled.", "The force constants have the ground state's smearing of 0.05 eV, since with the usual 0.1 eV the crystal's weak moments die in at least one of the cells. So those moments, and with them the slopes, may depend much on the smearing and the k-points, which wasn't tested.", "The remaining notes are on the crystal's structure and ground state.", "The magnetic order is undecided, since a rougher run with opposed spins, which are slight within the atomic spheres, ended near or below parallel spins and wasn't followed up. DFT often gives a metal weak moments that the real one lacks, so this one's may not be real."]}, "run_times": {"this_property": ["r²SCAN relaxation in a fixed cell, 3 runs (9 atoms, 7×7×7 k-mesh, spin-polarised, 3 steps): 14 to 15 s each on 16 vCPUs (AMD EPYC), summing to 44 s.", "r²SCAN finite-difference Γ-point phonons with their ground state, 3 runs (9 atoms, 7×7×7 k-mesh, spin-polarised): 6.8 to 16 min each on 4 vCPUs (Intel Xeon), summing to 31 min.", "Together these used 2.2 vCPU-hours."]}}